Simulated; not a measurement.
{"formula": "Na2CoTe2F", "space_group": "P-3m1", "property": "electric field gradients and quadrupole couplings", "method": {"name": "r²SCAN", "program": "dft", "known_error": "In our tests on 74 crystals, 83 quadrupole couplings of various elements lay typically 10% from the measured ones, and within 25% four times in five, though small ones can be far off."}, "notes": ["The gradients are for atoms at rest. Vzz is the tensor's principal value of largest size. A coupling is the size of eQVzz/h, for the isotope's tabulated quadrupole moment Q (Stone, IAEA, INDC(NDS)-0833, 2021). A site's number counts its element's sites in the structure's order.", "Spin–orbit coupling is left out, which can move the gradients at and beside Te. In our tests it moved some heavy elements' by next to nothing, and Bi's in Bi₂Se₃ by over half.", "The remaining notes are on the crystal's structure and ground state.", "r²SCAN puts the magnetic metals Cr, Fe and Co too low in energy beside many of their compounds, so this crystal's energy above the hull may be too high."], "caution": "Some of these results are doubtful; see the notes after them.", "structure": {"cell": {"a": 3.797, "c": 19.369}, "sites": [["Na", "1a", 0, 0, 0], ["Na", "1b", 0, 0, 0.5], ["Na", "2d", "1/3", "2/3", 0.1181], ["Co", "2d", "1/3", "2/3", 0.6912], ["Te", "2c", 0, 0, 0.2396], ["Te", "2d", "1/3", "2/3", 0.3781], ["F", "2d", "1/3", "2/3", 0.942]], "relaxed_in": "r²SCAN", "starting_structure": "a calculated one, made by putting other elements into a structure from the Materials Project or the Crystallography Open Database and relaxing it with the learned potential PET-OMat"}, "values": {"sites": {"Na1": {"Vzz_1e21_V_per_m2": 1.15, "asymmetry": 0.0, "Vzz_axis": "along c", "isotope": "23Na", "quadrupole_coupling_size_MHz": 2.88, "highest_NQR_line_MHz": 1.44}, "Na2": {"Vzz_1e21_V_per_m2": -0.38, "asymmetry": 0.0, "Vzz_axis": "along c", "isotope": "23Na", "quadrupole_coupling_size_MHz": 0.945, "highest_NQR_line_MHz": 0.472}, "Na3": {"Vzz_1e21_V_per_m2": 0.31, "asymmetry": 0.0, "Vzz_axis": "along c", "isotope": "23Na", "quadrupole_coupling_size_MHz": 0.781, "highest_NQR_line_MHz": 0.39}, "Co": {"Vzz_1e21_V_per_m2": 3.5, "asymmetry": 0.0, "isotope": "59Co", "quadrupole_coupling_size_MHz": 35.6, "highest_NQR_line_MHz": 7.63}, "Te1": {"Vzz_1e21_V_per_m2": -1.62, "asymmetry": 0.0}, "Te2": {"Vzz_1e21_V_per_m2": -1.65, "asymmetry": 0.0}, "F": {"Vzz_1e21_V_per_m2": -2.03, "asymmetry": 0.0}}}, "ground_state": {"method": "r²SCAN", "program": "dft", "energy_above_hull_meV_per_atom": 120, "magnetic_order": "none"}, "notes_on_the_results": {"notes": ["At Co, Te1, Te2 and F, a coarser mesh of k-points may change the gradient by up to a quarter, or by 0.04 × 10²¹ V/m² where it is small.", "The remaining notes are on the crystal's structure and ground state.", "The ground state's bands, in r²SCAN, touch or overlap only slightly, and that functional can close a real gap.", "Spin–orbit coupling takes the ground state's density of states at the Fermi level from 0.15 to 0.19 per eV per atom."]}, "run_times": {"this_property": ["r²SCAN single point with electric field gradients (12 atoms, 972 k-points): 24 s on 16 vCPUs (Intel Xeon).", "r²SCAN single point with electric field gradients (12 atoms, 441 k-points): 36 s on 4 vCPUs (Intel Xeon).", "Together these used 8.8 vCPU-minutes."]}}